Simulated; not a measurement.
{"formula": "BaNi2Ga9", "space_group": "P6/mmm", "property": "orbital make-up of the electronic states", "method": {"name": "r²SCAN, with Löwdin's projections of the states", "program": "our DFT code", "known_error": "In our tests on 61 crystals, our DFT code and VASP agreed within 0.05 eV on a centre and 1 point on a share nine times in ten, but another choice of orbitals often changes a share by 10 to 60% of itself, and typically moves a centre by 0.1 eV, or by 0.3 for an early metal's d and 0.7 for a metal's p."}, "notes": ["Our DFT code projects the states on free atoms' orbitals, made orthogonal by Löwdin's method, and our own script averages over energy, so counts and shares are approximate.", "A shell's centre is the mean energy of the middle 80% of its filled states, over all its element's atoms, and its marks are the means around their 10% and 90% points. Its count includes its share of the bonds, so a formally empty shell has one too.", "Energies are from the Fermi level, and states are counted down to −12 eV, or −17 for Ba 5p, Ga 4s and Ga 4p. A shell may have gaps between its marks, so its centre is a mean and needn't be a level. Weight in a distant band can pull a mark far out, and the centre too.", "Densities of states are of both spins, and are converged to about 5%, except beside narrow peaks and in dips. Those at the Fermi level are averaged over about 0.1 eV, so beside a steep edge they take in its tail.", "The rest of the states lies in shells that aren't named, such as most elements' outer s, or in no orbital, as between the atoms. Most metals' empty p shells aren't projected on, so their neighbours' counts and shares take in part of that weight.", "The empty d shell of Ba is projected on for the shares, and not for the counts.", "The d shell of Ba is wide enough to take in part of the neighbours' states, so its weight at the Fermi level can be too high.", "These states are calculated without spin–orbit coupling, which would split Ba 5p."], "values": {"filled_shells": {"Ba 5p": {"electrons_per_atom": 5.9, "centre_eV": -14.38, "lower_mark_eV": -14.6, "upper_mark_eV": -13.4}, "Ni 3d": {"electrons_per_atom": 8.8, "centre_eV": -2.98, "lower_mark_eV": -4.3, "upper_mark_eV": -1.7}, "Ga 4s": {"electrons_per_atom": 1.2, "centre_eV": -6.52, "lower_mark_eV": -10.5, "upper_mark_eV": -2.0}, "Ga 4p": {"electrons_per_atom": 2.1, "centre_eV": -4.25, "lower_mark_eV": -9.4, "upper_mark_eV": -1.2}}, "states_at_the_fermi_level_per_eV_per_atom": 0.34, "mean_states_per_eV_per_atom_in_ranges_from_the_fermi_level": {"−1.5 to 0 eV": 0.27, "−0.3 to 0 eV": 0.32, "0 to 0.3 eV": 0.37, "0 to 1.5 eV": 0.41}, "shares_at_the_fermi_level_percent": {"Ga 4p": 38, "Ga 4s": 28, "Ni 3d": 21, "Ba 5d": 9, "the rest": 4}, "states_at_the_fermi_level_per_eV_per_atom_of_its_element": {"Ba 5d": 0.35, "Ni 3d": 0.44, "Ga 4s": 0.13, "Ga 4p": 0.17}}, "structure": {"cell": {"a": 7.902, "c": 3.992}, "sites": [["Ba", "1a", 0, 0, 0], ["Ni", "2c", "1/3", "2/3", 0], ["Ga", "3f", 0.5, 0, 0], ["Ga", "6m", 0.2109, 0.4218, 0.5]], "relaxed_in": "r²SCAN", "starting_structure": "a calculated one from the Alexandria database"}, "ground_state": {"method": "r²SCAN", "program": "our DFT code", "energy_above_hull_meV_per_atom": 73, "magnetic_order": "none"}, "notes_on_the_results": {"notes": ["Within 1.5 eV of the Fermi level the density of states, per eV and atom and averaged over about 0.1 eV, is highest (0.48) at the lower end of that range. Within 1.5 eV of the Fermi level it is lowest (0.13) at −0.65 eV."]}, "run_times": {"this_property": ["Our DFT code, r²SCAN single point with density of states, 2 runs (12 atoms, 225 k-points, 1,700-point k-mesh for the density of states): 15 to 18 s each on 16 vCPUs (AMD EPYC).", "Of these, the runs added for the analysis of the shells (methods run: r²SCAN) used 4.0 vCPU-minutes.", "Of these, the runs added for the analysis of the Fermi level (methods run: r²SCAN) used 4.8 vCPU-minutes.", "A calculation may also rest on runs that weren't added for it."]}}